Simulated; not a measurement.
{"formula": "YbP2O6", "space_group": "Cc", "property": "electric field gradients and quadrupole couplings", "method": {"name": "r²SCAN", "program": "dft", "known_error": "In our tests on 74 crystals, 83 quadrupole couplings of various elements lay typically 10% from the measured ones, and within 25% four times in five, though small ones can be far off."}, "notes": ["The gradients are for atoms at rest. Vzz is the tensor's principal value of largest size. A coupling is the size of eQVzz/h, for the isotope's tabulated quadrupole moment Q (Stone, IAEA, INDC(NDS)-0833, 2021). A site's number counts its element's sites in the structure's order.", "Spin–orbit coupling is left out, which can move the gradients at and beside Yb. In our tests it moved some heavy elements' by next to nothing, and Bi's in Bi₂Se₃ by over half.", "The remaining notes are on the crystal's structure and ground state.", "r²SCAN binds trivalent Yb too weakly, by about 0.6 eV for each Yb atom beyond its usual error, and divalent YbCl₂ by 0.4, in our tests against measurement.", "r²SCAN puts ytterbium's filled 4f states too high, so the real gap may be much wider than r²SCAN's.", "With spin–orbit coupling a gap in r²SCAN is usually too narrow, so it needn't be nearer the real one than the gap without."], "caution": "Some of these results are doubtful; see the notes after them.", "structure": {"cell": {"a": 9.608, "b": 9.536, "c": 10.458, "beta": 93.23}, "sites": [["Yb", "4a", 0, 0.0084, 0], ["Yb", "4a", 0.1716, 0.3193, 0.4846], ["P", "4a", 0.1823, 0.3128, 0.9138], ["P", "4a", 0.3757, 0.0139, 0.5991], ["P", "4a", 0.4106, 0.268, 0.7504], ["P", "4a", 0.4371, 0.2334, 0.2449], ["O", "4a", 0.0259, 0.1773, 0.3398], ["O", "4a", 0.0643, 0.3573, 0.8079], ["O", "4a", 0.1257, 0.2168, 0.009], ["O", "4a", 0.2423, 0.0795, 0.5484], ["O", "4a", 0.2579, 0.4441, 0.9531], ["O", "4a", 0.2828, 0.2189, 0.83], ["O", "4a", 0.3366, 0.108, 0.1977], ["O", "4a", 0.3589, 0.3631, 0.6437], ["O", "4a", 0.367, 0.3151, 0.3448], ["O", "4a", 0.4581, 0.122, 0.6958], ["O", "4a", 0.4782, 0.0389, 0.0105], ["O", "4a", 0.4926, 0.3099, 0.1338]], "relaxed_in": "r²SCAN", "starting_structure": "a guess, made by putting other elements into another crystal's structure, and relaxing or resizing it with learned potentials"}, "values": {"sites": {"Yb1": {"Vzz_1e21_V_per_m2": null}, "Yb2": {"Vzz_1e21_V_per_m2": null}, "P1": {"Vzz_1e21_V_per_m2": -7.95, "asymmetry": 0.56}, "P2": {"Vzz_1e21_V_per_m2": -7.77, "asymmetry": 0.54}, "P3": {"Vzz_1e21_V_per_m2": -5.87, "asymmetry": 0.6}, "P4": {"Vzz_1e21_V_per_m2": -6.72, "asymmetry": 0.59}, "O1": {"Vzz_1e21_V_per_m2": 8.51, "asymmetry": 0.25, "Vzz_axis": "towards a neighbouring P", "isotope": "17O", "quadrupole_coupling_size_MHz": 5.27, "highest_NQR_line_MHz": 1.56}, "O2": {"Vzz_1e21_V_per_m2": 13.1, "asymmetry": 0.52, "Vzz_axis": "at 26° to its shortest bond (to P)", "isotope": "17O", "quadrupole_coupling_size_MHz": 8.09, "highest_NQR_line_MHz": 2.32}, "O3": {"Vzz_1e21_V_per_m2": 8.14, "asymmetry": 0.13, "Vzz_axis": "towards a neighbouring P", "isotope": "17O", "quadrupole_coupling_size_MHz": 5.04, "highest_NQR_line_MHz": 1.51}, "O4": {"Vzz_1e21_V_per_m2": 8.86, "asymmetry": 0.24, "Vzz_axis": "towards a neighbouring P", "isotope": "17O", "quadrupole_coupling_size_MHz": 5.48, "highest_NQR_line_MHz": 1.63}, "O5": {"Vzz_1e21_V_per_m2": 8.7, "asymmetry": 0.2, "Vzz_axis": "towards a neighbouring P", "isotope": "17O", "quadrupole_coupling_size_MHz": 5.38, "highest_NQR_line_MHz": 1.6}, "O6": {"Vzz_1e21_V_per_m2": 12.9, "asymmetry": 0.5, "Vzz_axis": "at 25° to its shortest bond (to P)", "isotope": "17O", "quadrupole_coupling_size_MHz": 7.97, "highest_NQR_line_MHz": 2.29}, "O7": {"Vzz_1e21_V_per_m2": 13.2, "asymmetry": 0.51, "Vzz_axis": "at 27° to its shortest bond (to P)", "isotope": "17O", "quadrupole_coupling_size_MHz": 8.2, "highest_NQR_line_MHz": 2.35}, "O8": {"Vzz_1e21_V_per_m2": 8.25, "asymmetry": 0.16, "Vzz_axis": "towards a neighbouring P", "isotope": "17O", "quadrupole_coupling_size_MHz": 5.11, "highest_NQR_line_MHz": 1.52}, "O9": {"Vzz_1e21_V_per_m2": 8.52, "asymmetry": 0.35, "Vzz_axis": "towards a neighbouring P", "isotope": "17O", "quadrupole_coupling_size_MHz": 5.28, "highest_NQR_line_MHz": 1.55}, "O10": {"Vzz_1e21_V_per_m2": 13.5, "asymmetry": 0.45, "Vzz_axis": "at 26° to its shortest bond (to P)", "isotope": "17O", "quadrupole_coupling_size_MHz": 8.39, "highest_NQR_line_MHz": 2.43}, "O11": {"Vzz_1e21_V_per_m2": 8.33, "asymmetry": 0.07, "Vzz_axis": "towards a neighbouring P", "isotope": "17O", "quadrupole_coupling_size_MHz": 5.16, "highest_NQR_line_MHz": 1.55}, "O12": {"Vzz_1e21_V_per_m2": 8.57, "asymmetry": 0.1, "Vzz_axis": "towards a neighbouring P", "isotope": "17O", "quadrupole_coupling_size_MHz": 5.31, "highest_NQR_line_MHz": 1.59}}}, "ground_state": {"method": "r²SCAN", "program": "dft", "energy_above_hull_meV_per_atom": 87, "magnetic_order": "none"}, "notes_on_the_results": {"notes": ["In 10²¹ V/m², Vzz comes out as +17.6 (asymmetry 0.89) at Yb1 and +17.6 (asymmetry 0.28) at Yb2. That isn't given as a value, since the f shell may be partly filled, and this calculation can't be relied on for which of its orbitals are filled.", "By Löwdin's projections, O10's p orbital along the axis of Vzz holds 1.47 electrons, and the two across it 1.80 each on average; O2's p orbital along the axis of Vzz holds 1.48 electrons, and the two across it 1.80 each on average; O7's p orbital along the axis of Vzz holds 1.47 electrons, and the two across it 1.79 each on average. These counts move charge from anions to cations, so they compare only between sites with like neighbours, and to about 0.03 electron. In our tests such counts followed large changes of a gradient, but not always those of about 10%.", "Where the asymmetry is near 1, Vzz's sign and axis say little.", "The remaining notes are on the crystal's structure and ground state.", "Learned potentials relaxed some other structures of this formula and put them higher, and DFT didn't calculate them, so one may still be lower.", "Spin–orbit coupling takes the ground state's density of states at the Fermi level from 0.00 to 1.15 per eV per atom."]}, "run_times": {"this_property": ["r²SCAN single point with electric field gradients (36 atoms, 96 k-points): 64 s on 16 vCPUs (Intel Xeon).", "r²SCAN single point (36 atoms, 96 k-points): 74 s on 16 vCPUs (Intel Xeon).", "Together these used 37 vCPU-minutes."]}}